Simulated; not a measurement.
{"formula": "CuGaO2", "space_group": "R-3m", "property": "point defect", "of": {"defect": "Ni on Cu's site"}, "method": {"name": "HSE06 supercell at one k-point, with the atoms held where r²SCAN left them after a search in PBEsol, and corrected for its size", "program": "VASP 6.6.1, with our DFT code for the band gap and the permittivities, and pydefect 0.10.1 for the correction", "known_error": "Twelve levels of V to Ni in five semiconductors, none an oxide or halide, lay 0.2 eV too near the valence band on average and up to 0.75."}, "notes": ["Charges from +3 to −1 were calculated, in a supercell of 80 atoms whose images lie 10.3 Å apart. There, at one mean-value k-point, away from Γ, VASP relaxed 19 defect structures with PBEsol, and then, with r²SCAN, the best at each charge that the defect held. A relaxation stops, often at its first step in the second functional, once it is predicted to gain under 4 meV more in the first or 8 meV in the second, and that gain is counted. One that runs out of steps may have up to 50 meV left. The size correction (after Kumagai and Oba) uses a static permittivity of 6.9 to 11.3 by axis.", "Where Ni has a partly filled d or f shell, its levels are less sure, since its structures and spins are r²SCAN's, and a hybrid too can misplace such a shell.", "Only the nearest neighbours are listed, so longer bonds may be left out.", "The remaining notes are on the crystal's structure and ground state.", "r²SCAN puts Cu's and Ag's filled d levels too high, so such a compound's gap is typically 0.8 to 1.5 eV too narrow, and can close."], "caution": "Some of these results are doubtful; see the notes after them.", "structure": {"cell": {"a": 2.966, "c": 17.149}, "sites": [["Cu", "3a", 0, 0, 0], ["Ga", "3b", 0, 0, 0.5], ["O", "6c", 0, 0, 0.1079]], "relaxed_in": "r²SCAN", "starting_structure": "a calculated one from the Materials Project"}, "values": {"host_band_gap_eV": 2.45, "stable_charges": [1, 0, -1], "transition_levels": [{"charges": "+1/0", "above_valence_band_eV": 0.57, "below_conduction_band_eV": 1.88}, {"charges": "0/-1", "above_valence_band_eV": 2.38, "below_conduction_band_eV": 0.07}]}, "ground_state": {"method": "r²SCAN", "program": "our DFT code", "energy_above_hull_meV_per_atom": 0, "magnetic_order": "none"}, "notes_on_the_results": {"notes": ["VASP then ran HSE06 on three of the defect's structures and on the perfect cell, with the atoms held. Those are the states that were stable in r²SCAN or might become so, and the hybrid hasn't tested any other charge. The valence-band top is the perfect cell's highest level, moved by r²SCAN's step from its k-point to the true top, and the gap of 2.5 eV is HSE06's by our DFT code.", "As the Fermi level rises through the gap, the defect's charge goes from +1 to 0, then −1. (+1/0) lies 0.57 eV above the valence-band top and 1.88 eV below the conduction-band bottom. (0/−1) lies 2.38 eV above the valence-band top and 0.07 eV below the conduction-band bottom.", "Counting from the valence-band top, the study from r²SCAN's energies, in the same gap, has (+1/0) at 0.98 eV; (0/−1) at 2.14 eV.", "At a charge of +1, with two unpaired electrons and 74% of the atoms' spin on one Ni, it has 2 O at 1.86 Å, where Cu had 2 O at 1.85 Å. At a charge of 0, with one unpaired electron and 78% of the atoms' spin on one Ni, it has 2 O at 1.85 Å, where Cu had 2 O at 1.85 Å. At a charge of −1, it has 2 O at 1.86 Å, where Cu had 2 O at 1.85 Å.", "The level (0/−1) lies so near the conduction-band bottom that the charge −1 may not be stable. HSE06 often makes so wide a gap too narrow, by a few tenths of an eV or, in the widest, by over 2 eV, so levels may lie further from one edge or both than is given, and one just inside the true gap may be missed."]}, "run_times": {"this_property": ["Our DFT code, r²SCAN single point (4 atoms, 256 k-points): 2 s on 4 vCPUs (AMD EPYC).", "Our DFT code, HSE06 single point with band energies (4 atoms, 432 k-points, bands at 2 k-points): 19 s on 16 vCPUs (AMD EPYC).", "Our DFT code, r²SCAN single point with band energies (4 atoms, 400 k-points, bands at 4 k-points): 3 s on 4 vCPUs (AMD EPYC).", "Our DFT code, r²SCAN DFPT Γ-point phonons, permittivity and Born charges with their ground state (4 atoms, 432 k-points, further k-points of its own for the field's response): 21 s on 4 vCPUs (AMD EPYC).", "pydefect, finite-size charge corrections, 20 runs: 2 to 4 s each on 4 vCPUs, summing to 56 s.", "Its runs, timed or not, include those on the perfect crystal, and the semilocal search for the defect's structures."]}}